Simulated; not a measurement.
{"formula": "Au6Ge2Sb", "space_group": "C2/m", "property": "optical response and colour of a metal", "method": {"name": "r²SCAN", "program": "dft", "known_error": "In our tests on 21 metals, its reflectance near 633 nm missed the measured one by 4 percentage points in the median, but by 19 to 28 in copper, TiN and AuAl₂, and in an earlier test by 38 in VN."}, "notes": ["The spectrum is that of independent particles, without local fields or spin–orbit coupling. The free electrons' damping isn't calculated, but taken as 0.1 eV. The transitions between bands are smeared by 0.1 eV, and their lifetimes, which would smooth peaks and dips, are left out.", "A reflectance is a flat surface's at normal incidence, and the colour is that of its mirror reflection in daylight. They and ε are means over polarisations. The film is free-standing and has that mean ε, and the sunlight is AM1.5G. The sphere is far smaller than the wavelength, and a value for a range is a mean over photon energy.", "r²SCAN puts the filled d bands of Au too high, so any transitions from them begin too low, in a true metal by some tenths of an eV.", "The lowest plasmon is taken as the first energy at which ε₁ rises through zero with an ε₂ under 2, or under 5 if that zero is sharp. The strongest peak of energy loss can lie far higher. Over 8 eV ε₁ often grazes zero, so the plasmon can be many eV wide, and another zero could have counted. Its energy hasn't been tested against measurement."], "values": {"unscreened_plasma_energy_of_free_electrons_eV": 6.48, "least_unscreened_plasma_energy_over_polarisations_eV": 6.32, "polarisation_of_plasmon_and_onset": "none, as they are those of the mean ε", "lowest_plasmon_eV": 9.79, "interband_onset_eV": null, "reflectance_percent": {"450 nm": 78, "550 nm": 80, "633 nm": 80, "650 nm": 80}, "permittivity_at_633_nm": {"ε1": -27, "ε2": 24}, "interband_ε2": {"0.5 eV": 157, "0.75 eV": 92, "1 eV": 63, "1.25 eV": 49, "1.5 eV": 36, "2 eV": 22, "3 eV": 7.2, "5 eV": 5.0}, "plasmonic_quality_−ε1/ε2_at_633_nm": 1.2, "colour_CIELAB": {"L*": 92, "a*": -1, "b*": 2, "C*": 2}, "sunlight_absorbed_by_an_opaque_piece_percent": 20, "daylight_through_a_10_nm_film_percent": 17, "width_of_hyperbolic_range_eV": 0.0, "absorption_of_a_small_sphere_in_water_um2_per_um3": {"400 to 700 nm": 9.9, "700 to 1350 nm": 2.0}, "mean_interband_ε2_from_800_to_2500_nm": 72}, "structure": {"cell": {"a": 11.836, "b": 3.752, "c": 8.207, "beta": 99.94}, "sites": [["Au", "4i", 0.0143, 0, 0.6684], ["Au", "4i", 0.303, 0, 0.3012], ["Au", "4i", 0.3216, 0, 0.9417], ["Ge", "4i", 0.3565, 0, 0.6217], ["Sb", "2a", 0, 0, 0]], "relaxed_in": "r²SCAN", "starting_structure": "a calculated one from the Alexandria database"}, "ground_state": {"method": "r²SCAN", "program": "dft", "energy_above_hull_meV_per_atom": 89, "magnetic_order": "none"}, "notes_on_the_results": {"notes": ["The free electrons' plasma energy is 6.48 eV (6.6 at 46° from c, 6.5 along b and 6.3 at 36° from a). With the transitions between bands, the lowest plasmon lies at 9.79 eV, where the mean ε₁ rises through zero and ε₂, with the free electrons' part, is 1.7.", "The mean ε₂ of the transitions between bands is already over 1 at 0.3 eV, the lowest energy that is looked at, so no onset is given. A clear window, in which it stays under 1 just above the plasmon, is looked for only where the plasmon lies under 5 eV.", "At 633 nm, depending on the polarisation, the reflectance runs from 77 to 81%, a contrast of 5 points by the unrounded values.", "The absorption of a small sphere of it in water has no strong, clear peak between 0.5 and 5 eV, but rises to 106 μm² per μm³ by 5 eV. The sphere's plasmon needs ε₁ near −3.5 and a small ε₂."]}, "run_times": {"this_property": ["r²SCAN single point with independent-particle optics (9 atoms, 384 k-points, 133 bands, k·p interpolation between the k-points): 67 s on 16 vCPUs (AMD EPYC)."]}}